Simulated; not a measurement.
{"formula": "C10H14B2Cl4MnN2O4", "space_group": "P-1", "property": "shifts of the vibrations at Γ with pressure", "method": {"name": "harmonic modes at Γ, from force constants by displacements in r²SCAN+rVV10, in cells with 2% less and more volume, with the shape and atoms relaxed, in the same magnetic order", "program": "The DFT code, with our own scripts for the modes and their slopes", "known_error": "We haven't tested a magnet's slopes against measurement, but in 14 insulators without moments, half of 62 measured slopes, all under 10 cm⁻¹ per GPa, were met within 0.4."}, "notes": ["A Grüneisen parameter is −d ln ν/d ln V, and a slope is that times the frequency over the bulk modulus, both at zero pressure and 0 K.", "Under 50 cm⁻¹ neither a Grüneisen parameter nor a slope counts as a value, since a small error in the forces can change them much.", "In our tests, two codes' Grüneisen parameters differed by up to 0.15 for lines above 170 cm⁻¹, and mostly by up to 0.4 for those from 90 to 150, and none under 90 was compared. For a line near 90 cm⁻¹ that pressure softens fast, they were −5.9 and −4.4.", "Polar modes are taken at their transverse frequencies.", "The magnetic order lowers the symmetry, and so splits some lines. Their means are given.", "The cell's angles change too, so the axes' changes needn't add up to the volume's.", "The remaining notes are on the crystal's structure and ground state.", "Without a U, the gap in r²SCAN+rVV10 of a compound with moments on an open d shell can be several times too narrow.", "r²SCAN+rVV10 can choose the wrong magnetic order, or give one to a crystal that really has none."], "caution": "Some of these results are doubtful; see the notes after them.", "structure": {"cell": {"a": 3.678, "b": 7.844, "c": 13.992, "alpha": 84.79, "beta": 81.95, "gamma": 79.9}, "sites": [["N", "2i", 0.4796, 0.3816, 0.7826], ["H", "2i", 0.0509, 0.0438, 0.309], ["H", "2i", 0.1118, 0.1102, 0.5451], ["H", "2i", 0.3057, 0.5137, 0.4508], ["H", "2i", 0.325, 0.2258, 0.2009], ["H", "2i", 0.4069, 0.2774, 0.827], ["H", "2i", 0.5075, 0.7559, 0.3369], ["H", "2i", 0.4759, 0.5213, 0.9006], ["Mn", "1a", 0, 0, 0], ["B", "2i", 0.1855, 0.1925, 0.4078], ["C", "2i", 0.303, 0.3469, 0.3361], ["C", "2i", 0.356, 0.499, 0.3738], ["C", "2i", 0.3605, 0.3386, 0.2357], ["C", "2i", 0.4639, 0.6345, 0.3131], ["C", "2i", 0.4725, 0.4767, 0.1774], ["O", "2i", 0.0682, 0.0524, 0.3782], ["O", "2i", 0.2005, 0.2055, 0.5029], ["Cl", "2i", 0.0913, 0.0398, 0.8148], ["Cl", "2i", 0.397, 0.2248, 0.0029]], "relaxed_in": "r²SCAN+rVV10", "starting_structure": "a measured one from the Crystallography Open Database"}, "values": {"highest_mode_slope_cm-1_per_GPa": -22.1, "highest_mode_gruneisen_parameter": -0.12, "least_gruneisen_parameter_of_modes_from_50_cm-1": -0.14, "modes": [{"frequency_cm-1": 25, "symmetry": "Au", "allowed_in": "infrared", "gruneisen_parameter": null, "slope_cm-1_per_GPa": null, "kinetic_energy_and_motion": "O 30%, C 29%"}, {"frequency_cm-1": 33, "symmetry": "Ag", "allowed_in": "Raman", "gruneisen_parameter": null, "slope_cm-1_per_GPa": null, "kinetic_energy_and_motion": "C 51%, Cl 20%, N 18%"}, {"frequency_cm-1": 53, "symmetry": "Au", "allowed_in": "infrared", "gruneisen_parameter": 0.8, "slope_cm-1_per_GPa": 2.2, "kinetic_energy_and_motion": "C 31%, Cl 28%, Mn 22%"}, {"frequency_cm-1": 82, "symmetry": "Ag", "allowed_in": "Raman", "gruneisen_parameter": 1.9, "slope_cm-1_per_GPa": 8.5, "kinetic_energy_and_motion": "C 44%, O 19%; shifts C₅H₇BO₂N groups"}, {"frequency_cm-1": 88, "symmetry": "Au", "allowed_in": "infrared", "gruneisen_parameter": 1.0, "slope_cm-1_per_GPa": 4.9, "kinetic_energy_and_motion": "C 25%, Cl 21%, O 18%"}, {"frequency_cm-1": 91, "symmetry": "Ag", "allowed_in": "Raman", "gruneisen_parameter": 2.6, "slope_cm-1_per_GPa": 13.0, "kinetic_energy_and_motion": "O 56%, C 19%; turns C₅H₇BO₂N groups"}, {"frequency_cm-1": 97, "symmetry": "Ag", "allowed_in": "Raman", "gruneisen_parameter": 0.9, "slope_cm-1_per_GPa": 4.9, "kinetic_energy_and_motion": "Cl 51%, C 19%"}, {"frequency_cm-1": 98, "symmetry": "Au", "allowed_in": "infrared", "gruneisen_parameter": 3.0, "slope_cm-1_per_GPa": 16.0, "kinetic_energy_and_motion": "C 44%, O 22%; turns C₅H₇BO₂N groups"}, {"frequency_cm-1": 103, "symmetry": "Au", "allowed_in": "infrared", "gruneisen_parameter": 1.7, "slope_cm-1_per_GPa": 9.6, "kinetic_energy_and_motion": "C 29%, Mn 23%, Cl 20%"}, {"frequency_cm-1": 105, "symmetry": "Ag", "allowed_in": "Raman", "gruneisen_parameter": 1.9, "slope_cm-1_per_GPa": 10.8, "kinetic_energy_and_motion": "O 45%, C 27%; bends C₅H₇BO₂N groups"}, {"frequency_cm-1": 109, "symmetry": "Au", "allowed_in": "infrared", "gruneisen_parameter": 0.9, "slope_cm-1_per_GPa": 5.3, "kinetic_energy_and_motion": "Cl 63%, Mn 16%"}, {"frequency_cm-1": 116, "symmetry": "Ag", "allowed_in": "Raman", "gruneisen_parameter": 1.5, "slope_cm-1_per_GPa": 9.5, "kinetic_energy_and_motion": "Cl 54%, C 22%"}, {"frequency_cm-1": 119, "symmetry": "Ag", "allowed_in": "Raman", "gruneisen_parameter": 1.3, "slope_cm-1_per_GPa": 8.2, "kinetic_energy_and_motion": "Cl 74%"}, {"frequency_cm-1": 124, "symmetry": "Ag", "allowed_in": "Raman", "gruneisen_parameter": 2.4, "slope_cm-1_per_GPa": 15.9, "kinetic_energy_and_motion": "Cl 61%, C 23%"}, {"frequency_cm-1": 126, "symmetry": "Ag", "allowed_in": "Raman", "gruneisen_parameter": 2.2, "slope_cm-1_per_GPa": 14.8, "kinetic_energy_and_motion": "C 39%, O 25%, Cl 19%"}, {"frequency_cm-1": 126, "symmetry": "Au", "allowed_in": "infrared", "gruneisen_parameter": 1.8, "slope_cm-1_per_GPa": 12.5, "kinetic_energy_and_motion": "O 86%; bends C₅H₇BO₂N groups"}, {"frequency_cm-1": 132, "symmetry": "Ag", "allowed_in": "Raman", "gruneisen_parameter": 1.5, "slope_cm-1_per_GPa": 10.6, "kinetic_energy_and_motion": "Cl 32%, O 26%, C 24%"}, {"frequency_cm-1": 143, "symmetry": "Au", "allowed_in": "infrared", "gruneisen_parameter": 1.6, "slope_cm-1_per_GPa": 12.2, "kinetic_energy_and_motion": "Cl 27%, O 21%, C 21%"}, {"frequency_cm-1": 150, "symmetry": "Au", "allowed_in": "infrared", "gruneisen_parameter": 1.5, "slope_cm-1_per_GPa": 12.4, "kinetic_energy_and_motion": "Cl 80%"}, {"frequency_cm-1": 166, "symmetry": "Au", "allowed_in": "infrared", "gruneisen_parameter": 0.4, "slope_cm-1_per_GPa": 3.2, "kinetic_energy_and_motion": "Cl 53%, Mn 46%; stretches Mn–Cl"}, {"frequency_cm-1": 171, "symmetry": "Ag", "allowed_in": "Raman", "gruneisen_parameter": 0.75, "slope_cm-1_per_GPa": 6.9, "kinetic_energy_and_motion": "Cl 65%, C 18%"}, {"frequency_cm-1": 176, "symmetry": "Au", "allowed_in": "infrared", "gruneisen_parameter": 0.49, "slope_cm-1_per_GPa": 4.7, "kinetic_energy_and_motion": "Cl 58%, Mn 37%"}, {"frequency_cm-1": 178, "symmetry": "Ag", "allowed_in": "Raman", "gruneisen_parameter": 1.11, "slope_cm-1_per_GPa": 10.7, "kinetic_energy_and_motion": "Cl 78%"}, {"frequency_cm-1": 183, "symmetry": "Au", "allowed_in": "infrared", "gruneisen_parameter": 1.51, "slope_cm-1_per_GPa": 15.0, "kinetic_energy_and_motion": "C 47%, N 16%; bends C₅H₇BO₂N groups"}, {"frequency_cm-1": 191, "symmetry": "Ag", "allowed_in": "Raman", "gruneisen_parameter": 1.26, "slope_cm-1_per_GPa": 13.0, "kinetic_energy_and_motion": "C 51%, N 16%, O 16%; bends C₅H₇BO₂N groups"}, {"frequency_cm-1": 195, "symmetry": "Au", "allowed_in": "infrared", "gruneisen_parameter": 1.0, "slope_cm-1_per_GPa": 10.5, "kinetic_energy_and_motion": "Cl 63%; stretches Mn–Cl"}, {"frequency_cm-1": 225, "symmetry": "Ag", "allowed_in": "Raman", "gruneisen_parameter": 0.41, "slope_cm-1_per_GPa": 5.0, "kinetic_energy_and_motion": "Cl 43%, O 38%"}, {"frequency_cm-1": 244, "symmetry": "Au", "allowed_in": "infrared", "gruneisen_parameter": 1.23, "slope_cm-1_per_GPa": 16.2, "kinetic_energy_and_motion": "Mn 51%, Cl 47%; stretches Mn–Cl"}, {"frequency_cm-1": 248, "symmetry": "Ag", "allowed_in": "Raman", "gruneisen_parameter": 0.52, "slope_cm-1_per_GPa": 6.9, "kinetic_energy_and_motion": "Cl 68%, O 24%"}, {"frequency_cm-1": 262, "symmetry": "Au", "allowed_in": "infrared", "gruneisen_parameter": 0.58, "slope_cm-1_per_GPa": 8.2, "kinetic_energy_and_motion": "O 48%, C 26%; bends C₅H₇BO₂N groups"}, {"frequency_cm-1": 348, "symmetry": "Au", "allowed_in": "infrared", "gruneisen_parameter": 0.15, "slope_cm-1_per_GPa": 2.8, "kinetic_energy_and_motion": "O 50%, C 25%; bends C₅H₇BO₂N groups"}, {"frequency_cm-1": 382, "symmetry": "Ag", "allowed_in": "Raman", "gruneisen_parameter": 0.33, "slope_cm-1_per_GPa": 6.8, "kinetic_energy_and_motion": "O 59%, C 18%; bends C₅H₇BO₂N groups"}, {"frequency_cm-1": 398, "symmetry": "Au", "allowed_in": "infrared", "gruneisen_parameter": 0.04, "slope_cm-1_per_GPa": 0.8, "kinetic_energy_and_motion": "C 64%, H 29%; bends C₅H₇BO₂N groups"}, {"frequency_cm-1": 408, "symmetry": "Ag", "allowed_in": "Raman", "gruneisen_parameter": 0.23, "slope_cm-1_per_GPa": 5.0, "kinetic_energy_and_motion": "C 62%, H 26%; bends C₅H₇BO₂N groups"}, {"frequency_cm-1": 409, "symmetry": "Ag", "allowed_in": "Raman", "gruneisen_parameter": 0.17, "slope_cm-1_per_GPa": 3.8, "kinetic_energy_and_motion": "C 44%, O 19%, H 16%; bends C₅H₇BO₂N groups"}, {"frequency_cm-1": 414, "symmetry": "Au", "allowed_in": "infrared", "gruneisen_parameter": 0.16, "slope_cm-1_per_GPa": 3.6, "kinetic_energy_and_motion": "C 42%, H 17%; bends C₅H₇BO₂N groups"}, {"frequency_cm-1": 455, "symmetry": "Ag", "allowed_in": "Raman", "gruneisen_parameter": -0.02, "slope_cm-1_per_GPa": -0.6, "kinetic_energy_and_motion": "C 39%, O 29%; bends C₅H₇BO₂N groups"}, {"frequency_cm-1": 473, "symmetry": "Au", "allowed_in": "infrared", "gruneisen_parameter": 0.11, "slope_cm-1_per_GPa": 2.8, "kinetic_energy_and_motion": "O 43%, C 30%; bends C₅H₇BO₂N groups"}, {"frequency_cm-1": 573, "symmetry": "Ag", "allowed_in": "Raman", "gruneisen_parameter": 0.03, "slope_cm-1_per_GPa": 1.0, "kinetic_energy_and_motion": "O 43%, C 18%, B 17%; bends C₅H₇BO₂N groups"}, {"frequency_cm-1": 604, "symmetry": "Au", "allowed_in": "infrared", "gruneisen_parameter": 0.05, "slope_cm-1_per_GPa": 1.6, "kinetic_energy_and_motion": "O 43%, C 24%; bends C₅H₇BO₂N groups"}, {"frequency_cm-1": 625, "symmetry": "Ag", "allowed_in": "Raman", "gruneisen_parameter": -0.11, "slope_cm-1_per_GPa": -3.7, "kinetic_energy_and_motion": "B 46%, C 19%, H 19%; bends C₅H₇BO₂N groups"}, {"frequency_cm-1": 626, "symmetry": "Au", "allowed_in": "infrared", "gruneisen_parameter": -0.1, "slope_cm-1_per_GPa": -3.5, "kinetic_energy_and_motion": "B 48%, H 19%, C 18%; bends C₅H₇BO₂N groups"}, {"frequency_cm-1": 659, "symmetry": "Au", "allowed_in": "infrared", "gruneisen_parameter": 0.01, "slope_cm-1_per_GPa": 0.5, "kinetic_energy_and_motion": "C 87%; bends C₅H₇BO₂N groups"}, {"frequency_cm-1": 663, "symmetry": "Ag", "allowed_in": "Raman", "gruneisen_parameter": 0.04, "slope_cm-1_per_GPa": 1.4, "kinetic_energy_and_motion": "C 87%; bends C₅H₇BO₂N groups"}, {"frequency_cm-1": 740, "symmetry": "Ag", "allowed_in": "Raman", "gruneisen_parameter": -0.03, "slope_cm-1_per_GPa": -1.4, "kinetic_energy_and_motion": "H 44%, C 32%; bends C₅H₇BO₂N groups"}, {"frequency_cm-1": 745, "symmetry": "Au", "allowed_in": "infrared", "gruneisen_parameter": -0.04, "slope_cm-1_per_GPa": -1.4, "kinetic_energy_and_motion": "H 39%, C 33%, O 18%; bends C₅H₇BO₂N groups"}, {"frequency_cm-1": 753, "symmetry": "Au", "allowed_in": "infrared", "gruneisen_parameter": -0.01, "slope_cm-1_per_GPa": -0.3, "kinetic_energy_and_motion": "C 55%, H 24%; bends C₅H₇BO₂N groups"}, {"frequency_cm-1": 754, "symmetry": "Ag", "allowed_in": "Raman", "gruneisen_parameter": -0.05, "slope_cm-1_per_GPa": -1.9, "kinetic_energy_and_motion": "H 62%, C 20%; bends C₅H₇BO₂N groups"}, {"frequency_cm-1": 761, "symmetry": "Au", "allowed_in": "infrared", "gruneisen_parameter": -0.04, "slope_cm-1_per_GPa": -1.6, "kinetic_energy_and_motion": "H 64%, C 16%; bends C₅H₇BO₂N groups"}, {"frequency_cm-1": 761, "symmetry": "Ag", "allowed_in": "Raman", "gruneisen_parameter": 0.02, "slope_cm-1_per_GPa": 1.0, "kinetic_energy_and_motion": "C 63%, H 17%; bends C₅H₇BO₂N groups"}, {"frequency_cm-1": 803, "symmetry": "Au", "allowed_in": "infrared", "gruneisen_parameter": 0.01, "slope_cm-1_per_GPa": 0.4, "kinetic_energy_and_motion": "H 72%, C 18%; bends C₅H₇BO₂N groups"}, {"frequency_cm-1": 808, "symmetry": "Ag", "allowed_in": "Raman", "gruneisen_parameter": 0.05, "slope_cm-1_per_GPa": 2.1, "kinetic_energy_and_motion": "H 78%, C 15%; bends C₅H₇BO₂N groups"}, {"frequency_cm-1": 830, "symmetry": "Au", "allowed_in": "infrared", "gruneisen_parameter": 0.09, "slope_cm-1_per_GPa": 4.1, "kinetic_energy_and_motion": "H 92%; bends C₅H₇BO₂N groups"}, {"frequency_cm-1": 844, "symmetry": "Ag", "allowed_in": "Raman", "gruneisen_parameter": 0.22, "slope_cm-1_per_GPa": 10.2, "kinetic_energy_and_motion": "H 91%; bends C₅H₇BO₂N groups"}, {"frequency_cm-1": 890, "symmetry": "Au", "allowed_in": "infrared", "gruneisen_parameter": -0.03, "slope_cm-1_per_GPa": -1.6, "kinetic_energy_and_motion": "H 79%, C 20%; bends C₅H₇BO₂N groups"}, {"frequency_cm-1": 904, "symmetry": "Ag", "allowed_in": "Raman", "gruneisen_parameter": 0.04, "slope_cm-1_per_GPa": 1.9, "kinetic_energy_and_motion": "H 80%, C 20%; bends C₅H₇BO₂N groups"}, {"frequency_cm-1": 944, "symmetry": "Au", "allowed_in": "infrared", "gruneisen_parameter": 0.0, "slope_cm-1_per_GPa": -0.2, "kinetic_energy_and_motion": "H 73%, C 19%; bends C₅H₇BO₂N groups"}, {"frequency_cm-1": 953, "symmetry": "Ag", "allowed_in": "Raman", "gruneisen_parameter": 0.03, "slope_cm-1_per_GPa": 1.6, "kinetic_energy_and_motion": "H 75%, C 16%; bends C₅H₇BO₂N groups"}, {"frequency_cm-1": 1006, "symmetry": "Au", "allowed_in": "infrared", "gruneisen_parameter": -0.01, "slope_cm-1_per_GPa": -0.6, "kinetic_energy_and_motion": "H 70%, C 29%; bends C₅H₇BO₂N groups"}, {"frequency_cm-1": 1016, "symmetry": "Ag", "allowed_in": "Raman", "gruneisen_parameter": -0.03, "slope_cm-1_per_GPa": -1.6, "kinetic_energy_and_motion": "H 68%, C 31%; bends C₅H₇BO₂N groups"}, {"frequency_cm-1": 1025, "symmetry": "Au", "allowed_in": "infrared", "gruneisen_parameter": -0.05, "slope_cm-1_per_GPa": -2.6, "kinetic_energy_and_motion": "H 76%, C 19%; bends C₅H₇BO₂N groups"}, {"frequency_cm-1": 1026, "symmetry": "Ag", "allowed_in": "Raman", "gruneisen_parameter": -0.01, "slope_cm-1_per_GPa": -0.3, "kinetic_energy_and_motion": "H 66%, C 23%; bends C₅H₇BO₂N groups"}, {"frequency_cm-1": 1031, "symmetry": "Au", "allowed_in": "infrared", "gruneisen_parameter": 0.04, "slope_cm-1_per_GPa": 2.3, "kinetic_energy_and_motion": "C 54%, N 33%"}, {"frequency_cm-1": 1035, "symmetry": "Ag", "allowed_in": "Raman", "gruneisen_parameter": 0.06, "slope_cm-1_per_GPa": 3.6, "kinetic_energy_and_motion": "C 47%, N 27%, H 26%"}, {"frequency_cm-1": 1046, "symmetry": "Ag", "allowed_in": "Raman", "gruneisen_parameter": -0.02, "slope_cm-1_per_GPa": -1.3, "kinetic_energy_and_motion": "H 58%, O 22%; bends C₅H₇BO₂N groups"}, {"frequency_cm-1": 1064, "symmetry": "Au", "allowed_in": "infrared", "gruneisen_parameter": -0.03, "slope_cm-1_per_GPa": -1.6, "kinetic_energy_and_motion": "H 56%, C 21%; bends C₅H₇BO₂N groups"}, {"frequency_cm-1": 1081, "symmetry": "Au", "allowed_in": "infrared", "gruneisen_parameter": 0.02, "slope_cm-1_per_GPa": 1.3, "kinetic_energy_and_motion": "C 58%, H 34%"}, {"frequency_cm-1": 1084, "symmetry": "Ag", "allowed_in": "Raman", "gruneisen_parameter": 0.05, "slope_cm-1_per_GPa": 2.9, "kinetic_energy_and_motion": "C 54%, H 43%; bends C₅H₇BO₂N groups"}, {"frequency_cm-1": 1098, "symmetry": "Au", "allowed_in": "infrared", "gruneisen_parameter": 0.03, "slope_cm-1_per_GPa": 2.0, "kinetic_energy_and_motion": "H 60%, C 27%; bends C₅H₇BO₂N groups"}, {"frequency_cm-1": 1104, "symmetry": "Ag", "allowed_in": "Raman", "gruneisen_parameter": 0.01, "slope_cm-1_per_GPa": 0.9, "kinetic_energy_and_motion": "H 52%, C 41%; bends C₅H₇BO₂N groups"}, {"frequency_cm-1": 1116, "symmetry": "Au", "allowed_in": "infrared", "gruneisen_parameter": 0.02, "slope_cm-1_per_GPa": 1.1, "kinetic_energy_and_motion": "H 62%, C 18%; bends C₅H₇BO₂N groups"}, {"frequency_cm-1": 1142, "symmetry": "Ag", "allowed_in": "Raman", "gruneisen_parameter": 0.01, "slope_cm-1_per_GPa": 0.9, "kinetic_energy_and_motion": "H 48%, C 38%; bends C₅H₇BO₂N groups"}, {"frequency_cm-1": 1191, "symmetry": "Au", "allowed_in": "infrared", "gruneisen_parameter": 0.11, "slope_cm-1_per_GPa": 7.3, "kinetic_energy_and_motion": "H 62%, C 30%; bends C₅H₇BO₂N groups"}, {"frequency_cm-1": 1202, "symmetry": "Ag", "allowed_in": "Raman", "gruneisen_parameter": 0.02, "slope_cm-1_per_GPa": 1.1, "kinetic_energy_and_motion": "H 83%, C 16%; bends C₅H₇BO₂N groups"}, {"frequency_cm-1": 1216, "symmetry": "Au", "allowed_in": "infrared", "gruneisen_parameter": 0.02, "slope_cm-1_per_GPa": 1.3, "kinetic_energy_and_motion": "H 81%, C 18%; bends C₅H₇BO₂N groups"}, {"frequency_cm-1": 1234, "symmetry": "Ag", "allowed_in": "Raman", "gruneisen_parameter": 0.1, "slope_cm-1_per_GPa": 6.5, "kinetic_energy_and_motion": "H 66%, O 16%; bends C₅H₇BO₂N groups"}, {"frequency_cm-1": 1247, "symmetry": "Ag", "allowed_in": "Raman", "gruneisen_parameter": -0.01, "slope_cm-1_per_GPa": -0.6, "kinetic_energy_and_motion": "H 82%; bends C₅H₇BO₂N groups"}, {"frequency_cm-1": 1258, "symmetry": "Au", "allowed_in": "infrared", "gruneisen_parameter": 0.0, "slope_cm-1_per_GPa": 0.1, "kinetic_energy_and_motion": "H 81%; bends C₅H₇BO₂N groups"}, {"frequency_cm-1": 1321, "symmetry": "Ag", "allowed_in": "Raman", "gruneisen_parameter": 0.04, "slope_cm-1_per_GPa": 3.0, "kinetic_energy_and_motion": "H 53%, C 44%; bends C₅H₇BO₂N groups"}, {"frequency_cm-1": 1322, "symmetry": "Au", "allowed_in": "infrared", "gruneisen_parameter": 0.04, "slope_cm-1_per_GPa": 2.9, "kinetic_energy_and_motion": "H 50%, C 47%; bends C₅H₇BO₂N groups"}, {"frequency_cm-1": 1365, "symmetry": "Ag", "allowed_in": "Raman", "gruneisen_parameter": 0.06, "slope_cm-1_per_GPa": 4.1, "kinetic_energy_and_motion": "B 45%, H 26%, C 15%"}, {"frequency_cm-1": 1367, "symmetry": "Au", "allowed_in": "infrared", "gruneisen_parameter": 0.07, "slope_cm-1_per_GPa": 4.8, "kinetic_energy_and_motion": "B 38%, H 31%, C 19%"}, {"frequency_cm-1": 1369, "symmetry": "Ag", "allowed_in": "Raman", "gruneisen_parameter": 0.03, "slope_cm-1_per_GPa": 2.2, "kinetic_energy_and_motion": "C 53%, H 29%"}, {"frequency_cm-1": 1373, "symmetry": "Au", "allowed_in": "infrared", "gruneisen_parameter": 0.03, "slope_cm-1_per_GPa": 2.3, "kinetic_energy_and_motion": "C 47%, H 34%"}, {"frequency_cm-1": 1414, "symmetry": "Ag", "allowed_in": "Raman", "gruneisen_parameter": 0.05, "slope_cm-1_per_GPa": 3.9, "kinetic_energy_and_motion": "B 60%, O 17%, H 16%; stretches B–O antisymmetrically"}, {"frequency_cm-1": 1451, "symmetry": "Au", "allowed_in": "infrared", "gruneisen_parameter": 0.05, "slope_cm-1_per_GPa": 3.7, "kinetic_energy_and_motion": "B 61%, O 21%; stretches B–O antisymmetrically"}, {"frequency_cm-1": 1499, "symmetry": "Au", "allowed_in": "infrared", "gruneisen_parameter": 0.02, "slope_cm-1_per_GPa": 1.4, "kinetic_energy_and_motion": "C 55%, H 35%"}, {"frequency_cm-1": 1502, "symmetry": "Ag", "allowed_in": "Raman", "gruneisen_parameter": 0.02, "slope_cm-1_per_GPa": 1.9, "kinetic_energy_and_motion": "C 60%, H 34%; stretches C–C"}, {"frequency_cm-1": 1522, "symmetry": "Ag", "allowed_in": "Raman", "gruneisen_parameter": 0.02, "slope_cm-1_per_GPa": 1.9, "kinetic_energy_and_motion": "C 54%, H 37%"}, {"frequency_cm-1": 1523, "symmetry": "Au", "allowed_in": "infrared", "gruneisen_parameter": 0.03, "slope_cm-1_per_GPa": 2.1, "kinetic_energy_and_motion": "C 54%, H 38%"}, {"frequency_cm-1": 1619, "symmetry": "Ag", "allowed_in": "Raman", "gruneisen_parameter": 0.02, "slope_cm-1_per_GPa": 2.2, "kinetic_energy_and_motion": "C 46%, N 32%, H 22%"}, {"frequency_cm-1": 1621, "symmetry": "Au", "allowed_in": "infrared", "gruneisen_parameter": 0.03, "slope_cm-1_per_GPa": 2.3, "kinetic_energy_and_motion": "C 46%, N 31%, H 21%"}, {"frequency_cm-1": 1664, "symmetry": "Ag", "allowed_in": "Raman", "gruneisen_parameter": 0.04, "slope_cm-1_per_GPa": 3.4, "kinetic_energy_and_motion": "C 84%; stretches C–C"}, {"frequency_cm-1": 1666, "symmetry": "Au", "allowed_in": "infrared", "gruneisen_parameter": 0.04, "slope_cm-1_per_GPa": 3.3, "kinetic_energy_and_motion": "C 83%; stretches C–C"}, {"frequency_cm-1": 3181, "symmetry": "Ag", "allowed_in": "Raman", "gruneisen_parameter": 0.08, "slope_cm-1_per_GPa": 13.0, "kinetic_energy_and_motion": "H 92%; stretches C–H"}, {"frequency_cm-1": 3181, "symmetry": "Au", "allowed_in": "infrared", "gruneisen_parameter": 0.08, "slope_cm-1_per_GPa": 13.0, "kinetic_energy_and_motion": "H 92%; stretches C–H"}, {"frequency_cm-1": 3215, "symmetry": "Au", "allowed_in": "infrared", "gruneisen_parameter": 0.05, "slope_cm-1_per_GPa": 8.0, "kinetic_energy_and_motion": "H 92%; stretches C–H"}, {"frequency_cm-1": 3216, "symmetry": "Ag", "allowed_in": "Raman", "gruneisen_parameter": 0.05, "slope_cm-1_per_GPa": 8.2, "kinetic_energy_and_motion": "H 92%; stretches C–H"}, {"frequency_cm-1": 3220, "symmetry": "Au", "allowed_in": "infrared", "gruneisen_parameter": 0.04, "slope_cm-1_per_GPa": 6.4, "kinetic_energy_and_motion": "H 91%; stretches C–H"}, {"frequency_cm-1": 3223, "symmetry": "Ag", "allowed_in": "Raman", "gruneisen_parameter": 0.04, "slope_cm-1_per_GPa": 6.9, "kinetic_energy_and_motion": "H 91%; stretches C–H"}, {"frequency_cm-1": 3226, "symmetry": "Au", "allowed_in": "infrared", "gruneisen_parameter": 0.05, "slope_cm-1_per_GPa": 8.9, "kinetic_energy_and_motion": "H 91%; stretches C–H"}, {"frequency_cm-1": 3226, "symmetry": "Ag", "allowed_in": "Raman", "gruneisen_parameter": 0.06, "slope_cm-1_per_GPa": 10.1, "kinetic_energy_and_motion": "H 91%; stretches C–H"}, {"frequency_cm-1": 3235, "symmetry": "Au", "allowed_in": "infrared", "gruneisen_parameter": -0.01, "slope_cm-1_per_GPa": -1.3, "kinetic_energy_and_motion": "H 93%; stretches O–H"}, {"frequency_cm-1": 3242, "symmetry": "Ag", "allowed_in": "Raman", "gruneisen_parameter": -0.01, "slope_cm-1_per_GPa": -0.9, "kinetic_energy_and_motion": "H 93%; stretches N–H"}, {"frequency_cm-1": 3265, "symmetry": "Au", "allowed_in": "infrared", "gruneisen_parameter": 0.0, "slope_cm-1_per_GPa": 0.9, "kinetic_energy_and_motion": "H 93%; stretches N–H"}, {"frequency_cm-1": 3294, "symmetry": "Ag", "allowed_in": "Raman", "gruneisen_parameter": 0.0, "slope_cm-1_per_GPa": 0.8, "kinetic_energy_and_motion": "H 93%; stretches O–H"}, {"frequency_cm-1": 3374, "symmetry": "Ag", "allowed_in": "Raman", "gruneisen_parameter": -0.14, "slope_cm-1_per_GPa": -26.0, "kinetic_energy_and_motion": "H 94%; stretches O–H"}, {"frequency_cm-1": 3429, "symmetry": "Au", "allowed_in": "infrared", "gruneisen_parameter": -0.12, "slope_cm-1_per_GPa": -22.1, "kinetic_energy_and_motion": "H 94%; stretches O–H"}], "bulk_modulus_GPa": 19, "percent_change_of_axes_for_1_percent_of_volume": {"a": 0.46, "b": 0.16, "c": 0.22}}, "ground_state": {"method": "r²SCAN+rVV10", "program": "dft", "energy_above_hull_meV_per_atom": 183, "magnetic_order": "antiferromagnetic"}, "notes_on_the_results": {"notes": ["In its harmonic spectrum, by frozen waves, a mode at Γ or on the zone's boundary is too soft, beside the calculation's noise, to be sure of its frequency or that it's real."]}, "run_times": {"this_property": ["r²SCAN+rVV10 relaxation in a fixed cell, 11 runs (148 atoms, 30 k-points, spin-polarised): from 2.5 min (1 step) to 5.8 min (7 steps) on 16 vCPUs (AMD EPYC), summing to 43 min.", "r²SCAN+rVV10 finite-difference Γ-point phonons with their ground state, 3 runs (148 atoms, 18 k-points, spin-polarised): 2.6 h each on 16 vCPUs (AMD EPYC), summing to 7.9 h.", "Together these used 138 vCPU-hours."]}}